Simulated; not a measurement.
{"formula": "NiZn6", "space_group": "Cmcm", "property": "plasma frequency and Fermi velocity", "method": {"name": "r²SCAN", "program": "The DFT code and BoltzTraP2 26.3.1", "known_error": "In our tests on 28 metals, its plasma frequencies missed the measured ones by 13% in the median and were mostly too high, most of all in the magnets Fe and FeSn, at 1.7 and 2.6 times the measured."}, "notes": ["BoltzTraP2 interpolated the bands from 1266 irreducible k-points. The sums over the Fermi surface are at 300 K, without spin–orbit coupling. The plasma frequency is Drude's, unscreened. All electrons are taken to have one mean free path λ, which isn't calculated. Correlations that make electrons heavier are left out."], "values": {"plasma_frequency_eV": 5.8, "rms_fermi_velocity_1e5_m_per_s": 8.64, "resistivity_times_mean_free_path_1e-16_ohm_m2": 13.5, "lowest_plasma_frequency_eV": 4.43, "highest_plasma_frequency_eV": 6.61, "resistivity_times_mean_free_path_along_best_axis_1e-16_ohm_m2": 10.2, "resistivity_times_mean_free_path_along_worst_axis_1e-16_ohm_m2": 20.0}, "structure": {"cell": {"a": 7.246, "b": 6.399, "c": 8.366}, "sites": [["Ni", "4c", 0, 0.0327, 0.25], ["Zn", "8e", 0.1801, 0, 0], ["Zn", "8f", 0, 0.3453, 0.087], ["Zn", "8g", 0.1877, 0.7107, 0.25]], "relaxed_in": "r²SCAN", "starting_structure": "a calculated one from the Alexandria database"}, "ground_state": {"method": "r²SCAN", "program": "dft", "energy_above_hull_meV_per_atom": 48, "magnetic_order": "none"}, "notes_on_the_results": {"notes": ["The plasma frequency is 6.61 eV along a, 6.11 along c and 4.43 along b, with a root mean square of 5.80. On their own k-mesh, these sums have 0.24 states per eV and atom at the Fermi level.", "The resistivity times λ is 10.2 × 10⁻¹⁶ Ω m² along a, 13.3 along c and 20.0 along b, with a harmonic mean of 13.5."]}, "run_times": {"this_property": ["r²SCAN single point with band energies, 7 runs (14 atoms, 216 k-points): from 12 s (bands at 80 k-points) to 44 s (bands at 1,266 k-points) on 16 vCPUs (AMD EPYC), summing to 2.9 min.", "BoltzTraP2, band interpolation and Boltzmann transport, 4 runs (14 atoms, 7 bands): from 10 s (80 irreducible k-points) to 15 s (1,266 irreducible k-points) on 4 vCPUs (Intel Xeon), summing to 46 s.", "Together these used 50 vCPU-minutes."]}}